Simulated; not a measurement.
{"formula": "KNaSnF6", "space_group": "P312", "property": "Bader charges", "method": {"name": "r²SCAN, with Bader's analysis of the density", "program": "our DFT code", "known_error": "In our tests on over 100 crystals, our DFT code's and VASP's mean charges of an element differed by 0.01 e in the median, and by about 0.3 e at most, in perchlorates, where our DFT code's match a calculation with all the electrons."}, "notes": ["A Bader charge is not an oxidation state: in a salt it's usually smaller, and in an alloy it also counts how the atoms share the space.", "Our own script averages the atoms' charges, and gives any maximum of the density on a bond between two like atoms of a non-metal or metalloid to those atoms.", "The values leave out spin–orbit coupling.", "The remaining notes are on the crystal's structure and ground state.", "The gap of a halide in r²SCAN is typically 25 to 35% too narrow, by our tests."], "structure": {"cell": {"a": 5.753, "c": 5.416}, "sites": [["K", "1a", 0, 0, 0], ["Na", "1d", "1/3", "2/3", 0.5], ["Sn", "1f", "2/3", "1/3", 0.5], ["F", "6l", 0.39, 0.041, 0.7041]], "relaxed_in": "r²SCAN", "starting_structure": "a calculated one from the Alexandria database"}, "values": {"mean_charges_e": {"K": 0.92, "Na": 0.91, "Sn": 2.83, "F": -0.78}, "mean_basin_volumes_Å3": {"K": 20.7, "Na": 8.3, "Sn": 9.3, "F": 18.1}}, "ground_state": {"method": "r²SCAN", "program": "our DFT code", "energy_above_hull_meV_per_atom": 17, "magnetic_order": "none"}, "notes_on_the_results": {"notes": ["The basins leave out 5% of the cell, where the density is under 0.001 electrons per bohr³.", "The remaining notes are on the crystal's structure and ground state.", "The crystal lies 17 meV per atom above another structure of this formula, a measured one (COD 1534502) in space group Pna2_1."]}, "run_times": {"this_property": ["Our DFT code, r²SCAN single point with Bader charges (9 atoms, 7×7×7 k-mesh): 25 s on 4 vCPUs (Intel Xeon)."]}}